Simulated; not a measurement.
{"formula": "YMgNi2Ga2", "space_group": "P-3m1", "property": "orbital make-up of the electronic states", "method": {"name": "r²SCAN, with Löwdin's projections of the states", "program": "our DFT code", "known_error": "In our tests on 61 crystals, our DFT code and VASP agreed within 0.05 eV on a centre and 1 point on a share nine times in ten, but another choice of orbitals often changes a share by 10 to 60% of itself, and typically moves a centre by 0.1 eV, or by 0.3 for an early metal's d and 0.7 for a metal's p."}, "notes": ["Our DFT code projects the states on free atoms' orbitals, made orthogonal by Löwdin's method, and our own script averages over energy, so counts and shares are approximate.", "A shell's centre is the mean energy of the middle 80% of its filled states, over all its element's atoms, and its marks are the means around their 10% and 90% points. Its count includes its share of the bonds, so a formally empty shell has one too.", "Energies are from the Fermi level, and states are counted down to −12 eV, or −17 for Y 4d, Ga 4s and Ga 4p. A shell may have gaps between its marks, so its centre is a mean and needn't be a level. Weight in a distant band can pull a mark far out, and the centre too.", "Densities of states are of both spins, and are converged to about 5%, except beside narrow peaks and in dips. Those at the Fermi level are averaged over about 0.1 eV, so beside a steep edge they take in its tail.", "The rest of the states lies in shells that aren't named, such as most elements' outer s, or in no orbital, as between the atoms. Most metals' empty p shells aren't projected on, so their neighbours' counts and shares take in part of that weight.", "The d shell of Y is wide enough to take in part of the neighbours' states, so its weight in the filled states and at the Fermi level can be too high."], "structure": {"cell": {"a": 4.163, "c": 6.638}, "sites": [["Y", "1a", 0, 0, 0], ["Mg", "1b", 0, 0, 0.5], ["Ni", "2d", "1/3", "2/3", 0.3213], ["Ga", "2d", "1/3", "2/3", 0.71]], "relaxed_in": "r²SCAN", "starting_structure": "a calculated one from the Alexandria database"}, "values": {"filled_shells": {"Y 4d": {"electrons_per_atom": 2.0, "centre_eV": -2.23, "lower_mark_eV": -6.2, "upper_mark_eV": -0.4}, "Ni 3d": {"electrons_per_atom": 8.9, "centre_eV": -1.82, "lower_mark_eV": -2.9, "upper_mark_eV": -1.0}, "Ga 4s": {"electrons_per_atom": 1.3, "centre_eV": -6.78, "lower_mark_eV": -8.7, "upper_mark_eV": -3.0}, "Ga 4p": {"electrons_per_atom": 2.8, "centre_eV": -2.71, "lower_mark_eV": -5.5, "upper_mark_eV": -0.5}}, "states_at_the_fermi_level_per_eV_per_atom": 0.62, "mean_states_per_eV_per_atom_in_ranges_from_the_fermi_level": {"−1.5 to 0 eV": 0.94, "−0.3 to 0 eV": 0.63, "0 to 0.3 eV": 0.55, "0 to 1.5 eV": 0.45}, "shares_at_the_fermi_level_percent": {"Ni 3d": 36, "Ga 4p": 34, "Y 4d": 21, "Ga 4s": 2, "the rest": 7}, "states_at_the_fermi_level_per_eV_per_atom_of_its_element": {"Y 4d": 0.78, "Ni 3d": 0.67, "Ga 4s": 0.033, "Ga 4p": 0.64}}, "ground_state": {"method": "r²SCAN", "program": "our DFT code", "energy_above_hull_meV_per_atom": 37, "magnetic_order": "none"}, "notes_on_the_results": {"notes": ["Within 1.5 eV of the Fermi level the density of states, per eV and atom and averaged over about 0.1 eV, is highest (3.08) at −1.45 eV. It stays above half of that from −1.93 to −1.27 eV, which reaches beyond those 1.5 eV. Within 1.5 eV of the Fermi level it is lowest (0.31) at +1.25 eV."]}, "run_times": {"this_property": ["Our DFT code, r²SCAN single point with density of states (6 atoms, 600 k-points, 3,240-point k-mesh for the density of states): 13 s on 16 vCPUs (AMD EPYC)."]}}